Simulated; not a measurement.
{"formula": "LiAgSr2Br6", "space_group": "R3", "property": "band gap", "method": {"name": "HSE06, without phonons or spin–orbit coupling, but for the values that name the coupling", "program": "dft"}, "values": {"band_gap_eV": 4.48, "gap_type": "direct", "valence_top_at": "Γ", "conduction_bottom_at": "Γ", "least_direct_gap_eV": 4.48, "band_gap_with_spin_orbit_eV": 4.46}, "structure": {"cell": {"a": 7.331, "c": 19.597}, "sites": [["Li", "3a", 0, 0, 0], ["Ag", "3a", 0, 0, 0.5012], ["Sr", "3a", 0, 0, 0.1995], ["Sr", "3a", 0, 0, 0.6971], ["Br", "9b", -0.0031, 0.377, 0.2607], ["Br", "9b", 0.0142, 0.6298, 0.7576]], "relaxed_in": "r²SCAN+rVV10", "starting_structure": "a calculated one from the Alexandria database"}, "ground_state": {"method": "r²SCAN+rVV10", "program": "dft", "energy_above_hull_meV_per_atom": 53, "band_gap_eV": 3.7, "magnetic_order": "none"}, "notes_on_the_results": {"notes": ["The gap with spin–orbit coupling is HSE06's, less the 0.02 eV that the coupling takes from the gap in r²SCAN on this structure."], "on_the_method": {"known_error": "In our tests on ten ionic halides to which it gave 4 to 6 eV, HSE06 was 1.1 to 2.6 eV narrower than the measured band gap."}}, "run_times": {"this_property": ["HSE06 single point with band energies (10 atoms, 16 k-points, bands at 3 k-points): 14 s on 16 vCPUs (Intel Xeon).", "r²SCAN single point, 2 runs (10 atoms): 11 s (50 k-points) and 19 s (5×5×5 k-mesh) on 4 vCPUs (Intel Xeon).", "r²SCAN single point with band energies, 3 runs (10 atoms, 50 k-points): from 9 s (bands at 3 k-points) to 25 s (bands at 40 k-points) on 4 vCPUs (Intel Xeon), summing to 47 s.", "r²SCAN+SOC single point with band energies (10 atoms, 50 k-points, with a search for the band edges over many further k-points): 46 s on 16 vCPUs (Intel Xeon).", "Together these used 21 vCPU-minutes.", "Of these, the runs added for a study of the band edges with spin–orbit coupling (methods run: r²SCAN, r²SCAN+SOC) used 17 vCPU-minutes.", "A calculation may also rest on runs that weren't added for it."]}}